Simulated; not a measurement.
{"formula": "S2BrCl", "space_group": "P1", "property": "spin–orbit splittings at the band edges", "method": {"name": "r²SCAN with spin–orbit coupling", "program": "dft", "known_error": "In our tests on 11 semiconductors with no atom heavier than tellurium, r²SCAN's split-off energies were typically 5% under the measured ones (in Carrier and Wei, arXiv:cond-mat/0403409), while its gaps are usually too narrow, and its spin splittings have had only one test against measurement (Sakano et al., arXiv:1205.3005)."}, "notes": ["The bands, and so the gap, were made self-consistent with spin–orbit coupling, with no atom moved.", "Coordinates of k are in the reciprocal axes of the conventional cell.", "The remaining notes are on the crystal's structure and ground state.", "In a crystal of molecules, the gap in r²SCAN+rVV10 was typically 35 to 45% narrower than by G₀W₀ in our tests."], "caution": "The crystal's structure or ground state is in some doubt; see the notes after the results.", "structure": {"cell": {"a": 4.081, "b": 7.398, "c": 7.911, "alpha": 89.05, "beta": 83.23, "gamma": 89.24}, "sites": [["S", "1a", 0, 0, 0], ["S", "1a", 0.149, 0.5501, 0.6596], ["S", "1a", 0.4522, 0.6855, 0.5013], ["S", "1a", 0.6876, 0.1467, 0.1416], ["Br", "1a", 0.5544, 0.9564, 0.6102], ["Br", "1a", 0.9427, 0.3134, 0.3288], ["Cl", "1a", 0.0527, 0.7476, 0.1168], ["Cl", "1a", 0.4045, 0.3913, 0.8272]], "relaxed_in": "r²SCAN+rVV10", "starting_structure": "a calculated one from the Alexandria database"}, "values": {"r²SCAN_gap_without_the_coupling_eV": 2.16, "r²SCAN_gap_with_the_coupling_eV": 2.14, "valence_top_at": "near k = (−0.1, 0.34, 0.23)", "conduction_bottom_at": "near k = (0.01, 0.2, −0.02)", "valence_spin_splitting_meV": 70, "conduction_spin_splitting_meV": 5}, "ground_state": {"method": "r²SCAN+rVV10", "program": "dft", "energy_above_hull_meV_per_atom": 25, "magnetic_order": "none"}, "notes_on_the_results": {"notes": ["Without the coupling, neither edge is a threefold level that lies clear of the other bands, so no split-off energy is given.", "Spins at the valence edge: the band's two branches lie 70 meV apart, with their spins roughly along [3 −1 −2]. The edge is a valley away from the k-points at which time reversal makes them meet, so it has no linear coefficient. Of such points the band comes nearest to the edge at Γ, 15 meV lower, near which its branches part by 2αk, with α of 0.21 eV Å roughly along [1 2 2] and 0.05 across it.", "Spins at the conduction edge: the band's two branches lie 5.3 meV apart. The edge lies 0.170 Å⁻¹ from Γ, where time reversal makes them meet, and 9.2 meV lower than the band there. That is more than the splitting, so the edge has been moved by something else, and no linear coefficient describes it.", "The remaining notes are on the crystal's structure and ground state.", "The crystal's relaxation moved far from the starting structure."]}, "run_times": {"this_property": ["r²SCAN single point (8 atoms, 48 k-points): 8 s on 4 vCPUs (Intel Xeon).", "r²SCAN single point (8 atoms, 180 k-points): 9 s on 16 vCPUs (Intel Xeon).", "r²SCAN single point with band energies (8 atoms, 48 k-points, bands at 143 k-points): 10 s on 16 vCPUs (Intel Xeon).", "r²SCAN single point with band energies (8 atoms, 48 k-points, bands at 30 k-points): 10 s on 4 vCPUs (Intel Xeon).", "r²SCAN+SOC single point with band energies (8 atoms, 48 k-points, with a search for the band edges over many further k-points): 16 s on 16 vCPUs (AMD EPYC).", "Together these used 11 vCPU-minutes."]}}